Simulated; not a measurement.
{"formula": "CsBiGeS4", "space_group": "P2_1/c", "property": "relaxed structure and formation energy", "method": {"name": "r²SCAN+rVV10", "program": "dft", "known_error": "On compounds with a large volume per atom in our tests, it missed measured formation enthalpies by 0.06 eV per atom and volumes by 1.7% on average. Its competing phases and elements may have used any of our builds. Put on one zero, their energies agreed within 0.13 meV per atom in nine of ten, but about one magnetic run in fifty ended in another state."}, "notes": ["A learned potential took the relaxation's first steps, and DFT finished it. No distortion of lower symmetry was looked for, except any that an order of spins or orbitals brings, so the crystal may be unstable against one.", "The values with spin–orbit coupling rest on a further run, with no atom moved. All the others leave it out. In our tests on four compounds of Pb, formation energies lay 0.12 eV per atom below measured enthalpies on average without the coupling, and 0.03 below with it.", "The hull is built from a list of measured and predicted phases of these elements, in the same method. Most of those were relaxed by a learned potential and then loosely by DFT, which in a few left the potential's cell as it was.", "Without spin–orbit coupling, which lowers free atoms of Tl, Pb, Bi and Po, the cohesive energy is too high.", "A label such as S1 counts that element's sites, in the structure's order.", "Our list of phases has no other structure of this formula, so none was compared.", "Without spin–orbit coupling, the gap in r²SCAN+rVV10 of a compound of Pb, Bi or Po can be far wider than the real one, as it is in PbTe and Bi₂Te₃.", "With spin–orbit coupling a gap in r²SCAN+rVV10 is usually too narrow, so it needn't be nearer the real one than the gap without."], "values": {"formation_energy_eV_per_atom": -0.793, "energy_above_hull_meV_per_atom": 0, "cohesive_energy_eV_per_atom": 3.61, "band_gap_eV": 2.11, "gap_is_direct": false, "least_direct_gap_eV": 2.24, "density_g_per_cm3": 4.55, "volume_Å3_per_atom": 28.3, "magnetic_order": "none", "formation_energy_with_spin_orbit_eV_per_atom": -0.745, "band_gap_with_spin_orbit_eV": 1.74, "least_direct_gap_with_spin_orbit_eV": 1.89, "dimensions_of_bonding": 3, "is_polar": false, "nearest_neighbours_Å": {"Ge–S": 2.2, "Bi–S": 2.74, "Cs–S": 3.45}, "neighbours": {"Cs": "9 S (8 at 3.45 to 3.71 and 1 at 4.31 Å) and 2 Ge at 3.96 and 4.20 Å [1 more S at 4.59 Å]", "Bi": "7 S at 2.74 to 3.18 Å", "Ge": "4 S (2 at 2.20, 1 at 2.22 and 1 at 2.23 Å) [GeS₄ tetrahedron, angles 103 to 117°]", "S1": "1 Ge at 2.23 Å, 2 Bi at 2.80 and 2.95 Å and 1 Cs at 3.45 Å", "S2": "1 Ge at 2.20 Å, 1 Bi at 2.82 Å (Ge–S–Bi 88°) and 4 Cs (3 at 3.57 to 3.62 and 1 at 4.31 Å)", "S3": "1 Ge at 2.20 Å, 2 Bi at 2.89 and 3.18 Å and 2 Cs at 3.62 and 3.66 Å", "S4": "1 Ge at 2.22 Å, 2 Bi at 2.74 and 3.15 Å and 2 Cs at 3.69 and 3.71 Å"}, "shortest_distances_of_other_pairs_Å": {"Bi–Ge": 3.45}, "lowest_mixture_of_other_formulas": [{"formula": "Cs2Ge2S5", "space_group": "C2/c", "share_of_atoms": 0.643, "formation_energy_eV_per_atom": -0.951, "structure_is_from": "the Materials Project"}, {"formula": "Bi2S3", "space_group": "Pnma", "share_of_atoms": 0.357, "formation_energy_eV_per_atom": -0.454, "structure_is_from": "the Materials Project"}], "energy_above_that_mixture_meV_per_atom": -20}, "measured": ["Measured at 153 K: a = 6.547 Å, b = 6.928 Å, c = 18.888 Å and β = 110.17° (Yao et al., Inorganic Chemistry, 2002; COD 4319065). The relaxed volume is 1.5% smaller. In the measured cell, the relaxed fractional coordinates put every atom within 0.14 Å of its measured place.", "Measured on CsBiGeS4 (monoclinic): band gap 2.28 eV.", "Measured on CsBiGeS4 (monoclinic): density 4.482 g/cm³ (153 K, calculated from X-ray cell).", "Measured: volume 28.72 Å³/atom (153 K, diffraction)."], "structure": {"cell": {"a": 6.543, "b": 6.847, "c": 18.995, "beta": 111.41}, "sites": [["Cs", "4e", 0.2103, 0.2523, 0.4667], ["Bi", "4e", 0.3166, 0.7054, 0.2766], ["Ge", "4e", 0.1228, 0.2267, 0.6621], ["S", "4e", 0.1471, 0.1689, 0.7806], ["S", "4e", 0.2267, 0.7547, 0.4096], ["S", "4e", 0.3127, 0.5157, 0.1402], ["S", "4e", 0.3007, 0.008, 0.1496]], "relaxed_in": "r²SCAN+rVV10", "before_relaxation": {"source": "a measured one from the Crystallography Open Database", "space_group": "P2_1/c", "cell": {"a": 6.547, "b": 6.928, "c": 18.888, "beta": 110.17}, "sites": [["Cs", "4e", 0.2272, 0.2452, 0.4649], ["Bi", "4e", 0.3212, 0.6867, 0.2776], ["Ge", "4e", 0.1243, 0.2187, 0.6595], ["S", "4e", 0.1519, 0.1623, 0.779], ["S", "4e", 0.2212, 0.7455, 0.409], ["S", "4e", 0.2991, 0.5276, 0.1351], ["S", "4e", 0.3047, 0.0183, 0.148]]}}, "notes_on_the_results": {"notes": ["Through its 7 S, Bi shares edges with 2 Bi and 3 Ge, and corners with 2 Bi and 1 Ge. Through its 4 S, Ge shares edges with 3 Bi, and a corner with 1 Bi. That count leaves out Cs.", "The formation energy is relative to bcc Cs, rhombohedral Bi, diamond Ge and orthorhombic S₈.", "The relaxed crystal is itself among the listed phases, one from the Materials Project, and the Materials Project or the COD lists a sample in its space group.", "No moments survive from a start with parallel spins.", "The band gap is indirect, from a point near k = (0.21, 0.17, 0.25) to the zone-boundary point k = (0.5, 0, −1). The least direct gap lies at the zone-boundary point k = (0.5, 0, −1). Here k is in the reciprocal axes of the conventional cell."]}, "run_times": {"relaxation_and_ground_state": ["r²SCAN+rVV10 single point, 2 runs (28 atoms): 11 s (12 k-points, spin-polarised) and 11 s (60 k-points) on 16 vCPUs (AMD EPYC).", "r²SCAN+rVV10 single point (28 atoms, 12 k-points): 13 s on 4 vCPUs (AMD EPYC).", "r²SCAN+rVV10 relaxation (28 atoms, 12 k-points, 7 steps): 14 s on 16 vCPUs (AMD EPYC).", "r²SCAN+rVV10 single point with band energies, 2 runs (28 atoms, 12 k-points): 15 s (bands at 27 k-points) and 30 s (bands at 58 k-points) on 16 vCPUs (AMD EPYC).", "r²SCAN+rVV10+SOC single point with band energies, 2 runs (28 atoms, 12 k-points): 26 s (with a search for the band edges over many further k-points) and 34 s (bands at 14 k-points) on 16 vCPUs (AMD EPYC).", "Together these used 38 vCPU-minutes."]}}